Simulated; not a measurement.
{"formula": "MgRhF6", "space_group": "P312", "property": "refractive index and optical absorption", "method": {"name": "r²SCAN by independent particles, moved to HSE06's gap, without excitons, local fields, phonons or spin–orbit coupling", "program": "dft", "known_error": "We have no test on magnets, and in our tests on 54 other crystals with direct gaps over 1.2 eV, it missed the refractive index measured below the gap by 3% on average."}, "notes": ["The onsets share the error of HSE06's gap. In our one test on a magnet of a 4d or 5d metal HSE06's gap was about 2 eV wider than the measured one, and in 44 magnetic insulators of 3d metals it missed by 0.7 eV on average.", "The remaining notes are on the crystal's structure and ground state.", "r²SCAN can choose the wrong magnetic order, or give one to a crystal that really has none."], "caution": "Some of these results are doubtful; see the notes after them.", "values": {"refractive_index_at_long_wavelengths": 1.72, "electronic_permittivity": 2.96, "refractive_index_at_589_nm": 1.82, "refractive_index_at_589_nm_by_polarisation": {"across c": 1.82, "along c": 1.81}, "birefringence_at_long_wavelengths": 0.037, "birefringence_at_589_nm": 0.006, "abbe_number": null, "onset_of_direct_absorption_at_1_per_μm_eV": 2.29, "onset_above_band_gap_eV": 0.05, "onset_of_direct_absorption_at_10_per_μm_eV": 3.31, "direct_absorption_at_589_nm_per_μm": 0, "efficiency_of_an_ideal_solar_cell_0.5_μm_thick_by_direct_absorption_percent": 9.5}, "structure": {"cell": {"a": 4.826, "c": 4.605}, "sites": [["Mg", "1a", 0, 0, 0], ["Rh", "1d", "1/3", "2/3", 0.5], ["F", "6l", 0.0154, 0.344, 0.2537]], "relaxed_in": "r²SCAN", "starting_structure": "a calculated one from the Alexandria database"}, "ground_state": {"method": "r²SCAN", "program": "dft", "energy_above_hull_meV_per_atom": 15, "magnetic_order": "antiferromagnetic"}, "notes_on_the_results": {"notes": ["Every transition is moved up by 1.81 eV, which makes the least direct gap 2.29 eV, as in HSE06. The band gap in HSE06 is 2.24 eV, and without phonons nothing is absorbed between the two.", "The transition across r²SCAN's least direct gap is forbidden or nearly so: its Kane energy 2|p|²/m is under 0.01 eV. No transition at that point up to 3.0 eV higher has a mean Kane energy of 1 eV.", "Some polarisation reaches 1 per μm at 2.29 eV, and at 2.83 eV all of them do, a spread of 0.54 eV. By axis, it is first reached at 2.29 eV across c and 2.82 eV along c. In between, the strongest absorption falls back to 0.23 per μm, at 2.62 eV.", "Up to 9 eV, the mean ε₂, smoothed by 0.1 eV, has peaks of 1.2 at 3.4 eV, 3.1 at 4.9 eV and 3.7 at 8.1 eV.", "The mean index doesn't rise from 656 nm to 486, where it is 1.78 and 1.67, so it has no Abbe number.", "Sunlight (AM1.5G) offers 9.9 mA/cm² above the band gap of 2.24 eV, of which a film 500 nm thick on a mirror, with no reflection at its front, absorbs 5.4 by direct transitions. With only the radiative loss of a perfect absorber with that gap, a film's efficiency would be 9.5%. That is as uncertain as the absorption near the edge.", "The shift exceeds the gap that it corrects, so the strength of the absorption near the edge is uncertain. Where that absorption is strong, the index is uncertain too, even at long wavelengths. In a magnet one shift for all transitions is crude, and those within an ion's own shell, which colour many such crystals, are missing.", "The remaining notes are on the crystal's structure and ground state.", "The crystal lies 15 meV per atom above another structure of this formula, one from the Materials Project in space group R-3.", "Without a U, the gap in r²SCAN of a compound with moments on an open d shell can be several times too narrow.", "The ground state leaves out spin–orbit coupling, which is strong on Rh, and can change or remove the moments, and with them the order and any gap."]}, "run_times": {"this_property": ["HSE06 single point with band energies (16 atoms, 48 k-points, bands at 3 k-points, spin-polarised): 52 s on 16 vCPUs (AMD EPYC).", "r²SCAN single point with independent-particle optics (16 atoms, 256 k-points, 122 bands, k·p interpolation between the k-points, spin-polarised): 36 s on 16 vCPUs (AMD EPYC).", "r²SCAN single point with independent-particle optics (16 atoms, 256 k-points, 1 k-point for the optics, 29 empty bands, spin-polarised): 20 s on 16 vCPUs (AMD EPYC).", "Together these used 29 vCPU-minutes."]}}